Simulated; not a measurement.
{"formula": "HgO", "space_group": "Pnma", "property": "electric field gradients and quadrupole couplings", "method": {"name": "r²SCAN+rVV10", "program": "dft", "known_error": "These runs use's own PAW data, which differ from the ground state's."}, "notes": ["The gradients are for atoms at rest. Vzz is the tensor's principal value of largest size. A coupling is the size of eQVzz/h, for the isotope's tabulated quadrupole moment Q (Stone, IAEA, INDC(NDS)-0833, 2021).", "Spin–orbit coupling is left out, which can move the gradients at and beside Hg. In our tests it moved some heavy elements' by next to nothing, and Bi's in Bi₂Se₃ by over half.", "We haven't compared a gradient at Hg with measurement, so the known error doesn't cover it.", "The remaining notes are on the crystal's structure and ground state.", "The gap in r²SCAN+rVV10 is typically 20 to 30% too narrow, by our tests."], "structure": {"cell": {"a": 6.642, "b": 5.483, "c": 3.519}, "sites": [["Hg", "4c", 0.1143, 0.25, 0.2491], ["O", "4c", 0.3634, 0.25, 0.5858]], "relaxed_in": "r²SCAN+rVV10", "starting_structure": "a measured one from the Crystallography Open Database"}, "values": {"sites": {"Hg": {"Vzz_1e21_V_per_m2": -58.0, "asymmetry": 0.28, "Vzz_axis": "towards a neighbouring O", "isotope": "201Hg", "quadrupole_coupling_size_MHz": 543, "highest_NQR_line_MHz": 275}, "O": {"Vzz_1e21_V_per_m2": -12.0, "asymmetry": 0.51, "isotope": "17O", "quadrupole_coupling_size_MHz": 7.46, "highest_NQR_line_MHz": 2.14}}}, "ground_state": {"method": "r²SCAN+rVV10", "program": "dft", "energy_above_hull_meV_per_atom": 0, "magnetic_order": "none"}, "run_times": {"this_property": ["r²SCAN+rVV10 single point with electric field gradients (8 atoms, 280 k-points): 25 s on 4 vCPUs (Intel Xeon)."]}}